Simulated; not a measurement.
{"series": "The 1/2⟨111⟩ screw dislocation, in its lowest form found, in bcc crystals", "what_changes": "the host", "about": "These values are gathered from the members' own records, and the series may have further members that aren't given here. A pair of members is compared in the methods that have both. The methods disagree on it if two put it in opposite orders, each by more than any stated margin, and it's otherwise too close to tell if one is within that margin. Signs are counted likewise. A percentage is null where the mean size is within the margin. Agreement between methods doesn't show that they're right.", "quantities": [{"quantity": "the excess energy in that array, in eV for each Å of line", "methods_and_checks": ["Plane-wave PAW DFT, on periodic arrays of dislocations 1 to 4 nm apart. PBEsol relaxed the structures, or RPBE those of Fe, Co and Ni, and the other methods are single points. Three cores were compared with electron micrographs, within a check that failed on semiconductors. r²SCAN makes Al's Lomer core compact, as seen. In PBEsol, Ti's prismatic edge is 7% too narrow, and the partials of Al's 60° dislocation are 24% too far apart (18–36% by other fits, with 30% allowed). Energies, bond lengths and all other cores, including every bcc one, are unchecked."], "members": [{"member": "Fe", "RPBE": 0.553, "r²SCAN": 0.43}, {"member": "V", "PBEsol": 0.378, "RPBE": 0.376}, {"member": "Mo", "PBEsol": 1.278, "r²SCAN": 1.322, "RPBE": 1.199}, {"member": "W", "PBEsol": 1.544, "r²SCAN": 1.625, "RPBE": 1.462}, {"member": "Nb", "PBEsol": 0.411, "r²SCAN": 0.361, "RPBE": 0.387}, {"member": "Ta", "PBEsol": 0.61, "r²SCAN": 0.59, "RPBE": 0.558}], "agreement": {"margin": 0.005, "r²SCAN against RPBE": {"on_each_member's_sign": {"agree": 5, "disagree": 0}, "on_each_pair's_order": {"agree": 9, "disagree": 0, "too_close_to_tell": 1}, "mean_difference": 0.0338, "mean_absolute_difference_as_percent_of_the_mean_size": 11.2, "mean_absolute_difference_in_changes_between_members_as_percent_of_their_mean_size": 25.8}, "PBEsol against RPBE": {"on_each_member's_sign": {"agree": 5, "disagree": 0}, "on_each_pair's_order": {"agree": 10, "disagree": 0}, "mean_difference": 0.0478, "mean_absolute_difference_as_percent_of_the_mean_size": 6.0, "mean_absolute_difference_in_changes_between_members_as_percent_of_their_mean_size": 7.2}}}]}